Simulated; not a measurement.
{"formula": "Hf2AlSi3", "space_group": "Amm2", "property": "electric field gradients and quadrupole couplings", "method": {"name": "r²SCAN", "program": "dft", "known_error": "In our tests on 74 crystals, 83 quadrupole couplings of various elements lay typically 10% from the measured ones, and within 25% four times in five, though small ones can be far off."}, "notes": ["The gradients are for atoms at rest. Vzz is the tensor's principal value of largest size. A coupling is the size of eQVzz/h, for the isotope's tabulated quadrupole moment Q (Stone, IAEA, INDC(NDS)-0833, 2021). A site's number counts its element's sites in the structure's order.", "Spin–orbit coupling is left out, which can move the gradients at and beside Hf. In our tests it moved some heavy elements' by next to nothing, and Bi's in Bi₂Se₃ by over half."], "values": {"sites": {"Hf1": {"Vzz_1e21_V_per_m2": -4.42, "asymmetry": 0.2, "isotope": "177Hf", "quadrupole_coupling_size_MHz": 360, "highest_NQR_line_MHz": 76.9}, "Hf2": {"Vzz_1e21_V_per_m2": 4.14, "asymmetry": 0.32, "isotope": "177Hf", "quadrupole_coupling_size_MHz": 337, "highest_NQR_line_MHz": 71.5}, "Al": {"Vzz_1e21_V_per_m2": -1.61, "asymmetry": 0.02, "Vzz_axis": "along c", "isotope": "27Al", "quadrupole_coupling_size_MHz": 5.7, "highest_NQR_line_MHz": 1.71}, "Si1": {"Vzz_1e21_V_per_m2": 4.04, "asymmetry": 0.57}, "Si2": {"Vzz_1e21_V_per_m2": 4.59, "asymmetry": 0.55}, "Si3": {"Vzz_1e21_V_per_m2": -0.75, "asymmetry": 0.1}}}, "structure": {"cell": {"a": 3.683, "b": 3.734, "c": 14.396}, "sites": [["Hf", "2a", 0, 0, 0], ["Hf", "2b", 0.5, 0, 0.1983], ["Al", "2a", 0, 0, 0.3489], ["Si", "2a", 0, 0, 0.6563], ["Si", "2b", 0.5, 0, 0.5426], ["Si", "2b", 0.5, 0, 0.8503]], "relaxed_in": "r²SCAN", "starting_structure": "a guess, made by putting other elements into another crystal's structure, and relaxing or resizing it with learned potentials"}, "ground_state": {"method": "r²SCAN", "program": "dft", "energy_above_hull_meV_per_atom": 13, "magnetic_order": "none"}, "notes_on_the_results": {"notes": ["By Löwdin's projections, Al's p orbital along the axis of Vzz holds 0.83 electrons, and the two across it 0.65 each on average. These counts move charge from anions to cations, so they compare only between sites with like neighbours, and to about 0.03 electron. In our tests an imbalance of under 0.2 electron followed the gradient poorly.", "At Hf1, Hf2, Si1, Si2 and Si3, a coarser mesh of k-points may change the gradient by up to a quarter, or by 0.04 × 10²¹ V/m² where it is small."]}, "run_times": {"this_property": ["r²SCAN single point with electric field gradients (6 atoms, 3,960 k-points): 22 s on 16 vCPUs (AMD EPYC).", "r²SCAN single point with electric field gradients (6 atoms, 1,872 k-points): 44 s on 4 vCPUs (AMD EPYC).", "r²SCAN single point (6 atoms, 896 k-points): 31 s on 4 vCPUs (AMD EPYC).", "Together these used 11 vCPU-minutes."]}}